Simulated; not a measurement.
{"formula": "La5Nb2O12", "space_group": "C2/m", "property": "surface energy and band edges", "of": {"face": "(1 1 -2)", "termination": "O, with NbO4 at 0.39 Å beneath it as cut"}, "method": {"name": "r²SCAN on a slab", "program": "dft", "known_error": "Magnets with a gap are untested, and on ten faces of other crystals ionisation energies were on average 0.8 eV too low in r²SCAN and 0.4 eV off in HSE06, and up to 1.7 and 1.1 too low."}, "notes": ["The slab was started in the crystal's magnetic order, and no other was tried at the face.", "The cut breaks 11.1 La–O (2.44 to 2.58 Å) and 2.2 Nb–O (2.12 Å) bonds per nm², for the two new faces together.", "The slab's atoms weren't shaken in DFT, so any distortion that orders the orbitals at the face may have been missed. In our tests with a U on six faces whose ions have a choice of orbitals, shaking lowered two surface energies, by 12 and 23%.", "The slab is bare and stoichiometric. A learned potential (PET-OMat) chose its cut and starting positions, from which r²SCAN relaxed it, with its middle held. A reconstruction may have been missed.", "The remaining notes are on the crystal's structure and ground state.", "r²SCAN can choose the wrong magnetic order, or give one to a crystal that really has none."], "caution": "Some of these results are doubtful; see the notes after them.", "structure": {"cell": {"a": 12.962, "b": 6.118, "c": 7.857, "beta": 107.49}, "sites": [["La", "2a", 0, 0, 0], ["La", "4i", 0.3078, 0, 0.1408], ["La", "4i", 0.3085, 0, 0.6691], ["Nb", "4h", 0, 0.2334, 0.5], ["O", "4i", 0.0016, 0, 0.6853], ["O", "4i", 0.4989, 0, 0.6723], ["O", "8j", 0.1561, 0.2496, 0.0789], ["O", "8j", 0.1577, 0.261, 0.5776]], "relaxed_in": "r²SCAN", "starting_structure": "a calculated one from the Alexandria database", "slab": {"atoms": 228, "thickness_A": 19.8, "surface_cell": {"a": 12.54, "b": 14.33, "gamma": 90.9}}}, "values": {"surface_energy_J_per_m2": 0.7, "ionisation_energy_eV": 3.17, "electron_affinity_eV": 2.17, "gap_at_face_eV": 1.0, "tensile_surface_stress_averaged_over_directions_N_per_m": 0.8, "outer_atoms_move_out_from_slab_middle_A": {"O": -0.25}}, "ground_state": {"method": "r²SCAN", "program": "dft", "energy_above_hull_meV_per_atom": 13, "magnetic_order": "antiferromagnetic"}, "notes_on_the_results": {"notes": ["Relaxed in a learned potential, the crystal itself gains a little by distorting, which may have lowered this surface energy by up to 0.03 J/m².", "HSE06 wasn't run on this slab, and so gives no band edges, but it gives the crystal a gap of 1.85 eV.", "The surface stress isn't converged with thickness: a thinner slab gives 0.5 N/m.", "The remaining notes are on the crystal's structure and ground state.", "Where a spin is spread over several atoms, as here, the gap in r²SCAN was typically about half of HSE06's in our tests."]}, "run_times": {"this_property": ["The learned potential PET-OMat, first guess at the structure, which DFT may not use (38 atoms): 12 s on 4 vCPUs (AMD EPYC).", "The learned potential PET-OMat, screening and relaxations of candidate slabs, 5 runs: from 78 s (at most 96 atoms, 1 face) to 7.7 min (at most 200 atoms, 7 faces) on 16 vCPUs (AMD EPYC), summing to 18 min.", "r²SCAN relaxation in a fixed cell, 6 runs (spin-polarised, cell with vacuum): from 81 s (76 atoms, 4 k-points, 6 steps) to 14 min (114 atoms, 24 k-points, 8 steps) on 16 vCPUs (AMD EPYC), summing to 30 min.", "r²SCAN relaxation in a fixed cell, 2 runs (4 k-points, spin-polarised, cell with vacuum): 4.9 min (152 atoms, 8 steps) and 9.6 min (228 atoms, 10 steps) on 32 vCPUs (AMD EPYC).", "r²SCAN single point, 16 runs: from 18 s (38 atoms, 24 k-points, spin-polarised) to 11 min (114 atoms, 48 k-points, spin-polarised, cell with vacuum) on 16 vCPUs (AMD EPYC), summing to 39 min.", "r²SCAN single point (114 atoms, 40 k-points, spin-polarised, cell with vacuum): 7.7 min on 32 vCPUs (AMD EPYC).", "r²SCAN single point with band energies, 3 runs (spin-polarised): from 13 s (38 atoms, 18 k-points, bands at 1 k-point) to 16 min (228 atoms, 6 k-points, bands at 14 k-points, cell with vacuum) on 16 vCPUs (AMD EPYC), summing to 20 min.", "HSE06 single point with band energies (38 atoms, 18 k-points, bands at 5 k-points, spin-polarised): 1.7 min on 32 vCPUs (AMD EPYC).", "HSE06 single point, 2 runs (76 atoms, spin-polarised, cell with vacuum): 1.9 h (4 k-points) and 2.9 h (9 k-points) on 32 vCPUs (AMD EPYC).", "Together these used 194 vCPU-hours.", "These runs were for 4 cuts of its faces together."]}}